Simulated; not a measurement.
{"formula": "PaNiAs", "space_group": "P-6m2", "property": "Bader charges", "method": {"name": "r²SCAN, with Bader's analysis of the density", "program": "our DFT code", "known_error": "In our tests on over 100 crystals, our DFT code's and VASP's mean charges of an element differed by 0.01 e in the median, and by about 0.3 e at most, in perchlorates, where our DFT code's match a calculation with all the electrons."}, "notes": ["A Bader charge is not an oxidation state: in a salt it's usually smaller, and in an alloy it also counts how the atoms share the space.", "Our own script averages the atoms' charges, and gives any maximum of the density on a bond between two like atoms of a non-metal or metalloid to those atoms.", "Electrons between the atoms, as in an electride, count as an atom's unless the density has a maximum there.", "The values leave out spin–orbit coupling.", "The remaining notes are on the crystal's structure and ground state.", "Few compounds of Pa have been made, so a missing competing phase is likelier than usual.", "DFT can miss strong correlation in the 5f bands of protactinium, so the real states at the Fermi level may be quite different."], "caution": "The crystal's structure or ground state is in some doubt; see the notes after the results.", "values": {"mean_charges_e": {"Pa": 1.66, "Ni": -0.62, "As": -1.04}, "mean_basin_volumes_Å3": {"Pa": 20.7, "Ni": 14.4, "As": 18.9}}, "structure": {"cell": {"a": 3.99, "c": 3.917}, "sites": [["Pa", "1a", 0, 0, 0], ["Ni", "1d", "1/3", "2/3", 0.5], ["As", "1f", "2/3", "1/3", 0.5]], "relaxed_in": "r²SCAN", "starting_structure": "a calculated one from the Open Quantum Materials Database"}, "ground_state": {"method": "r²SCAN", "program": "our DFT code", "energy_above_hull_meV_per_atom": 0, "magnetic_order": "none"}, "notes_on_the_results": {"notes": ["The remaining notes are on the crystal's structure and ground state.", "The ground state's bands, in r²SCAN, touch or overlap only slightly, and that functional can close a real gap.", "Spin–orbit coupling takes the ground state's density of states at the Fermi level from 0.19 to 0.26 per eV per atom."]}, "run_times": {"this_property": ["Our DFT code, r²SCAN single point with Bader charges (3 atoms, 17×17×17 k-mesh): 66 s on 4 vCPUs (Intel Xeon)."]}}